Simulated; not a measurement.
{"formula": "SrZnPF", "space_group": "P4/nmm", "property": "surface energy and band edges", "of": {"face": "(1 0 1)", "termination": "P, with ZnF at 0.59 Å beneath it as cut"}, "method": {"name": "r²SCAN on a slab, with HSE06 for the band edges that are marked so", "program": "dft", "known_error": "In our tests on ten faces, ionisation energies were on average 0.4 eV off in HSE06 and 0.8 in r²SCAN, and up to 1.1 and 1.7 too low (MgO), and seven faces' affinities 0.3 and 0.4 eV off on average, and up to 0.9 and 1.2; the surface energy is untested."}, "notes": ["The cut breaks 10.1 Sr–P (3.27 Å), 5.1 Sr–F (2.46 Å), 5.1 Zn–P (2.48 Å) and 5.1 Zn–Zn (2.84 Å) bonds per nm², for the two new faces together.", "The Zn–Zn pairs were taken for bonds by their distances alone. Here those atoms are at most weakly bonded to each other, so those pairs are better read as contacts.", "The slab is bare and stoichiometric. A learned potential (PET-OMat) chose its cut and starting positions, from which r²SCAN relaxed it, with its middle held. A reconstruction may have been missed.", "The remaining notes are on the crystal's structure and ground state.", "The gap in r²SCAN is typically 20 to 30% too narrow, by our tests."], "values": {"surface_energy_J_per_m2": 0.75, "ionisation_energy_eV": 4.59, "electron_affinity_eV": 3.41, "ionisation_energy_hse06_eV": 4.85, "electron_affinity_hse06_eV": 3.14, "gap_at_face_eV": 1.19, "tensile_surface_stress_averaged_over_directions_N_per_m": 0.7, "outer_atoms_move_out_from_slab_middle_A": {"P": -0.06}}, "structure": {"origin_choice": 2, "cell": {"a": 4.013, "c": 9.014}, "sites": [["Sr", "2c", 0.25, 0.25, 0.3412], ["Zn", "2a", 0.75, 0.25, 0], ["P", "2c", 0.25, 0.25, 0.8392], ["F", "2b", 0.75, 0.25, 0.5]], "relaxed_in": "r²SCAN", "starting_structure": "a measured one from the Crystallography Open Database", "slab": {"atoms": 40, "thickness_A": 18.3, "surface_cell": {"a": 4.01, "b": 9.87, "gamma": 90.0}}}, "ground_state": {"method": "r²SCAN", "program": "dft", "energy_above_hull_meV_per_atom": 0, "magnetic_order": "none"}, "notes_on_the_results": {"notes": ["Another cut of this face gives 0.77 J/m²."]}, "run_times": {"this_property": ["The learned potential PET-OMat, first guess at the structure, which DFT may not use (8 atoms): 9 s on 4 vCPUs (AMD EPYC).", "The learned potential PET-OMat, screening and relaxations of candidate slabs, 3 runs (at most 128 atoms): from 23 s (1 face) to 1.7 min (13 faces) on 16 vCPUs (Intel Xeon), summing to 2.5 min.", "r²SCAN relaxation in a fixed cell, 8 runs (8 k-points, cell with vacuum): from 13 s (24 atoms, 5 steps) to 32 s (40 atoms, 5 steps) on 16 vCPUs (AMD EPYC), summing to 3.0 min.", "r²SCAN single point, 11 runs: from 6 s (8 atoms, 90 k-points) to 47 s (32 atoms, 10 k-points, cell with vacuum) on 4 vCPUs (AMD EPYC), summing to 3.6 min.", "r²SCAN single point, 4 runs (cell with vacuum): from 17 s to 22 s (both of those: 40 atoms, 15 k-points) on 16 vCPUs (AMD EPYC), summing to 80 s.", "r²SCAN single point with band energies, 4 runs (bands at 21 k-points, cell with vacuum): from 33 s (40 atoms, 15 k-points) to 54 s (48 atoms, 10 k-points) on 16 vCPUs (AMD EPYC), summing to 2.7 min.", "r²SCAN single point with band energies, 2 runs (8 atoms, bands at 1 k-point): 6 s (75 k-points) and 7 s (147 k-points) on 4 vCPUs (AMD EPYC).", "HSE06 single point (8 atoms, 147 k-points): 10 s on 16 vCPUs (AMD EPYC).", "HSE06 single point, 4 runs (cell with vacuum): from 2.9 min (24 atoms, 6 k-points) to 4.0 min (32 atoms, 3 k-points) on 16 vCPUs (AMD EPYC), summing to 14 min.", "Together these used 6.6 vCPU-hours.", "These runs were for 4 cuts of its faces together."]}}